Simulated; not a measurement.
{"material": "amorphous SiO₂/largely crystalline HfO₂ with an oxide layer of 75% Zr and 25% Sr", "family": "dipole layers between amorphous silica and largely crystalline hafnia", "design": {"dopant": "Sr", "codopant": "Zr", "share": 75}, "added_cations_1e14_per_cm2": {"Sr": 1.81, "Zr": 5.44}, "method": "Learned potentials made this structure. NEP89 quenched the two films, and PET-MAD relaxed them, and then, with every mass set to 25 u, melted the middle of the stack at 5000 K, held it at 3200 K for 4.5 ps, cooled it to 1400 K in 9 ps and then to 100 K, and relaxed it. r²SCAN at 500 eV (PAW, Γ point, dipole correction) then relaxed it for up to 12 steps, towards 0.12 eV/Å. Atoms tagged 0 stayed where the potentials put them, and those tagged 2 moved as one body. The undoped stacks' and crystalline oxides' values were calculated beforehand in the DFT code, with the same PAW files. A threshold shift is the vacuum step of a blank, which is the same stack with a layer of HfO₂, less this stack's.", "check_against_measurements": "This method missed its check: for six elements, differences between mean shifts were 0.32 V off, where 0.25 was allowed and predicting no change gives 0.44. That supports a large change's direction, and not its size. The other quantities are unchecked. Measured with Sr alone, in other stacks: the most negative of five caps of unknown dose (Kirsch et al., Applied Physics Letters, 2008), whose shifts were 0.25 to 0.6 V in size (Sivasubramani et al., VLSI Symposium 2007). No measured shift was compared for Zr.", "limits": "There is no silicon channel, gate metal or fixed charge, and the layer was put at the interface by hand. The potentials have no explicit long-range electrostatics. PET-MAD's energies favour large dipoles more than r²SCAN's do, so it probably exaggerates differences between layers. The slab's free faces can set its gap. The melt's height is fixed by an assumed volume for each oxide, which the added thickness mostly repeats.", "note": "This is one small glass. Its step scatters from glass to glass by 0.6 to 1.2 V, depending on the layer, so only the mean of many is a prediction. A state's shares are as the DFT code divides it among the atoms, and another division would give other shares.", "zero_of_the_shifts": "The blank only adds HfO₂ to HfO₂, which should shift nothing, yet its vacuum step lies 0.26 ± 0.05 V from that of the stack with no layer, for an unknown cause. So the zero of these shifts is unsure by about that much, and those from the blank were mostly more negative than the measured ones.", "threshold_shift_of_all_cells_V": {"mean": -0.429, "standard_error": 0.064, "cells": 127, "mean_from_the_stack_with_no_layer": -0.161}, "r2SCAN": {"vacuum_step_hafnia_less_silica_eV": -1.882, "slab_gap_eV": 3.789, "highest_filled_state_shares": {"Si": 0.0, "O": 0.94, "Hf": 0.05, "Zr": 0.01, "Sr": 0.0}, "lowest_empty_state_shares": {"Si": 0.0, "O": 0.45, "Hf": 0.54, "Zr": 0.0, "Sr": 0.0}, "threshold_shift_V": -0.21, "largest_force_left_eV_per_angstrom": 0.095, "dopants": {"Sr": {"effective_coordination_number": 6.64, "oxygen_bond_angstrom": 2.673, "share_of_its_oxygens_on_Si": 0.15, "share_of_its_oxygens_on_Hf": 0.69}, "Zr": {"effective_coordination_number": 5.15, "oxygen_bond_angstrom": 2.062, "share_of_its_oxygens_on_Si": 0.4, "share_of_its_oxygens_on_Hf": 0.48}}, "Si_O_Si_bridges": 42, "oxygens_on_one_Si": 12, "O_O_bonds": 0}, "structure_from_the_learned_potentials": {"cell_angstrom": [10.5, 10.5, 29.0], "elements": "Si O Si Si Si O O O O Si O O Si O O O O O Si O O Si O O Si Si O Si O Si O O O O Si O O Si O Si O O O Si Si O Si Si Si O Si O O O Si O O O O O O O O Si O O O O O Si O O O Hf Hf Hf Hf Hf Hf O Hf O Hf O O O O O Hf Hf O O O O Hf O O O Hf O O O O O Hf O O O O Hf Hf Hf Hf O O O O O O O O Hf O Hf O O O Hf O O O O Hf O O O O Hf O Hf O O Hf O Zr Zr O O Zr O Zr Zr O O O O O Sr Sr O O Zr O O O O", "tags": "1111011000111011111000110010011000100100011110010011110001100100001101111212212111112121222112222111121212112122121122111121122111221122222212221111111111111111111111", "positions_angstrom": [[9.088, 8.563, 11.737], [9.336, 10.116, 12.028], [4.827, 8.657, 10.388], [2.394, 7.444, 9.399], [8.864, 7.868, 6.276], [10.114, 2.137, 11.953], [1.555, 6.465, 10.379], [5.533, 2.681, 6.613], [7.373, 4.471, 5.973], [2.384, 2.802, 8.829], [3.186, 8.673, 10.101], [9.261, 3.977, 10.2], [5.032, 4.611, 11.814], [10.433, 10.126, 8.504], [5.964, 1.974, 10.136], [9.116, 1.437, 9.707], [8.45, 8.384, 10.268], [3.383, 1.768, 9.606], [7.536, 7.549, 9.23], [9.747, 3.645, 5.324], [7.304, 3.575, 8.417], [9.928, 2.061, 5.704], [5.118, 5.655, 13.025], [3.603, 0.677, 18.516], [4.35, 5.27, 8.733], [6.373, 3.944, 7.123], [4.112, 2.83, 14.756], [0.784, 9.171, 7.492], [3.167, 4.187, 8.614], [1.024, 6.66, 11.917], [0.083, 5.524, 12.558], [6.188, 0.344, 5.594], [8.029, 0.079, 7.44], [1.421, 7.861, 8.177], [10.074, 2.593, 10.382], [2.064, 2.247, 7.365], [4.922, 0.519, 7.947], [6.253, 2.103, 11.736], [10.311, 8.581, 6.355], [8.949, 4.845, 6.106], [3.718, 6.763, 8.812], [8.03, 7.964, 12.824], [1.276, 9.622, 15.263], [8.458, 4.608, 8.963], [4.81, 1.014, 9.496], [1.906, 10.106, 6.808], [2.13, 1.106, 6.232], [9.083, 1.051, 12.658], [5.07, 1.144, 6.447], [5.334, 5.141, 7.464], [3.798, 2.394, 13.19], [5.086, 10.232, 10.399], [7.572, 1.447, 12.357], [7.748, 5.958, 9.49], [7.746, 10.481, 5.834], [3.649, 1.097, 5.648], [9.071, 6.394, 5.601], [3.72, 3.681, 12.181], [6.375, 3.696, 11.995], [9.815, 1.931, 7.333], [0.899, 1.515, 5.233], [5.037, 1.501, 12.624], [9.45, 4.824, 7.663], [9.256, 0.728, 8.272], [8.181, 7.773, 7.761], [7.981, 8.925, 5.394], [4.976, 5.07, 10.246], [4.168, 2.924, 17.485], [8.751, 1.072, 5.117], [2.79, 9.014, 15.244], [5.984, 8.004, 9.382], [1.032, 2.817, 9.73], [1.319, 9.414, 19.667], [7.045, 9.278, 23.454], [3.538, 6.07, 19.515], [8.795, 6.694, 22.355], [5.293, 1.442, 22.353], [3.826, 2.533, 19.413], [5.293, 6.691, 22.356], [2.994, 7.408, 15.551], [7.143, 2.173, 19.544], [3.521, 7.982, 18.736], [7.076, 8.862, 19.737], [7.882, 2.463, 17.543], [1.792, 0.072, 23.824], [8.317, 3.86, 19.845], [0.048, 5.285, 21.876], [10.423, 5.297, 19.084], [0.044, 9.28, 23.455], [1.793, 6.692, 22.36], [0.04, 0.034, 21.871], [8.844, 1.343, 20.297], [0.002, 2.656, 18.648], [3.542, 0.029, 21.869], [0.044, 4.028, 23.457], [7.045, 2.555, 22.065], [1.791, 2.878, 23.88], [5.664, 3.797, 19.491], [6.991, 5.381, 19.611], [7.94, 5.319, 14.597], [8.485, 6.868, 20.173], [8.795, 8.129, 23.882], [7.073, 0.16, 18.612], [5.293, 0.07, 23.825], [0.995, 1.653, 14.456], [0.045, 7.81, 22.065], [5.325, 1.494, 20.298], [6.421, 7.954, 18.105], [8.792, 0.071, 23.829], [3.418, 9.692, 19.821], [8.795, 1.442, 22.354], [3.544, 9.278, 23.453], [10.42, 0.385, 19.378], [1.794, 8.132, 23.883], [5.692, 7.363, 15.175], [9.794, 0.1, 17.406], [7.046, 0.028, 21.869], [3.543, 7.804, 22.067], [5.349, 6.461, 20.265], [7.534, 5.248, 17.688], [2.54, 4.2, 19.45], [9.231, 4.147, 17.839], [0.043, 2.562, 22.062], [7.719, 0.495, 16.789], [5.265, 9.217, 20.322], [7.045, 7.805, 22.066], [8.791, 5.32, 23.826], [10.471, 7.546, 19.572], [2.437, 1.53, 13.158], [0.131, 7.717, 17.655], [5.294, 2.878, 23.879], [3.54, 5.277, 21.873], [0.662, 3.756, 20.118], [1.789, 1.751, 20.256], [7.041, 5.279, 21.871], [3.543, 2.555, 22.066], [5.292, 5.32, 23.829], [3.542, 4.027, 23.456], [8.795, 2.879, 23.882], [1.791, 1.444, 22.351], [10.34, 4.801, 16.378], [5.294, 8.129, 23.88], [7.044, 4.026, 23.454], [1.794, 5.321, 23.836], [7.673, 7.373, 14.627], [10.15, 8.852, 16.185], [0.745, 3.552, 14.42], [6.027, 1.135, 16.008], [4.709, 7.661, 17.012], [2.036, 1.686, 16.111], [4.008, 1.236, 16.4], [9.931, 5.176, 14.412], [2.338, 6.834, 12.83], [9.754, 7.211, 14.969], [3.774, 9.612, 16.445], [9.212, 9.232, 19.695], [5.057, 8.049, 11.839], [6.111, 4.003, 15.915], [2.313, 4.283, 16.302], [9.513, 1.053, 14.232], [8.118, 9.172, 15.796], [4.136, 7.385, 13.435], [4.178, 5.786, 17.589], [0.076, 7.977, 11.856], [1.762, 6.732, 20.287], [3.536, 9.316, 13.874]]}, "structure_after_r2SCAN": {"cell_angstrom": [10.5, 10.5, 29.0], "elements": "Si O Si Si Si O O O O Si O O Si O O O O O Si O O Si O O Si Si O Si O Si O O O O Si O O Si O Si O O O Si Si O Si Si Si O Si O O O Si O O O O O O O O Si O O O O O Si O O O Hf Hf Hf Hf Hf Hf O Hf O Hf O O O O O Hf Hf O O O O Hf O O O Hf O O O O O Hf O O O O Hf Hf Hf Hf O O O O O O O O Hf O Hf O O O Hf O O O O Hf O O O O Hf O Hf O O Hf O Zr Zr O O Zr O Zr Zr O O O O O Sr Sr O O Zr O O O O", "tags": "1111011000111011111000110010011000100100011110010011110001100100001101111212212111112121222112222111121212112122121122111121122111221122222212221111111111111111111111", "positions_angstrom": [[9.088, 8.657, 11.675], [9.314, 10.177, 12.142], [4.843, 8.688, 10.305], [2.43, 7.503, 9.365], [8.864, 7.868, 6.276], [10.05, 2.176, 11.973], [1.646, 6.53, 10.379], [5.533, 2.681, 6.613], [7.373, 4.471, 5.973], [2.384, 2.802, 8.829], [3.216, 8.783, 9.966], [9.245, 3.971, 10.189], [4.988, 4.68, 11.769], [10.433, 10.126, 8.504], [5.921, 2.043, 10.108], [9.114, 1.424, 9.717], [8.454, 8.504, 10.203], [3.366, 1.747, 9.603], [7.552, 7.579, 9.221], [9.747, 3.645, 5.324], [7.304, 3.575, 8.417], [9.928, 2.061, 5.704], [4.99, 5.654, 13.054], [3.621, 1.112, 18.252], [4.35, 5.27, 8.733], [6.373, 3.944, 7.123], [4.021, 3.095, 14.529], [0.784, 9.171, 7.492], [3.167, 4.187, 8.614], [0.987, 6.742, 11.841], [-0.054, 5.625, 12.315], [6.188, 0.344, 5.594], [8.029, 0.079, 7.44], [1.421, 7.861, 8.177], [10.062, 2.597, 10.377], [2.064, 2.247, 7.365], [4.922, 0.519, 7.947], [6.168, 2.156, 11.711], [10.311, 8.581, 6.355], [8.949, 4.845, 6.106], [3.718, 6.763, 8.812], [7.973, 8.027, 12.683], [1.284, 10.056, 14.938], [8.451, 4.624, 8.959], [4.806, 1.022, 9.491], [1.906, 10.106, 6.808], [2.13, 1.106, 6.232], [8.984, 1.134, 12.674], [5.07, 1.144, 6.447], [5.334, 5.141, 7.464], [3.677, 2.535, 13.02], [5.154, 10.256, 10.411], [7.47, 1.466, 12.335], [7.78, 5.992, 9.514], [7.746, 10.481, 5.834], [3.649, 1.097, 5.648], [9.071, 6.394, 5.601], [3.639, 3.76, 11.947], [6.307, 3.74, 12.036], [9.815, 1.931, 7.333], [0.899, 1.515, 5.233], [4.903, 1.577, 12.543], [9.45, 4.824, 7.663], [9.256, 0.728, 8.272], [8.181, 7.773, 7.761], [7.981, 8.925, 5.394], [5.043, 5.137, 10.215], [4.181, 3.369, 17.212], [8.751, 1.072, 5.117], [2.778, 9.381, 14.905], [6.003, 8.043, 9.315], [1.028, 2.81, 9.738], [1.309, 9.926, 19.383], [7.028, 9.824, 23.145], [3.503, 6.546, 19.251], [8.778, 7.24, 22.046], [5.276, 1.988, 22.044], [3.813, 3.012, 19.122], [5.276, 7.237, 22.048], [2.93, 7.812, 15.378], [7.139, 2.691, 19.191], [3.503, 8.463, 18.459], [7.07, 9.406, 19.412], [7.891, 2.969, 17.192], [1.775, 0.619, 23.515], [8.283, 4.397, 19.499], [0.031, 5.831, 21.567], [10.388, 5.819, 18.804], [0.027, 9.826, 23.146], [1.776, 7.238, 22.051], [0.023, 0.58, 21.562], [8.836, 1.891, 19.979], [-0.017, 3.189, 18.325], [3.525, 0.575, 21.56], [0.027, 4.574, 23.148], [7.028, 3.101, 21.756], [1.774, 3.424, 23.572], [5.654, 4.312, 19.178], [6.943, 5.919, 19.28], [7.943, 5.619, 14.49], [8.451, 7.398, 19.866], [8.778, 8.675, 23.573], [7.102, 0.659, 18.263], [5.276, 0.616, 23.517], [0.882, 1.87, 14.393], [0.028, 8.357, 21.756], [5.335, 2.015, 19.989], [6.39, 8.402, 17.847], [8.775, 0.617, 23.521], [3.41, 10.148, 19.558], [8.778, 1.989, 22.046], [3.527, 9.824, 23.144], [10.411, 0.887, 19.07], [1.776, 8.678, 23.575], [5.622, 7.574, 14.964], [9.822, 0.57, 17.089], [7.029, 0.574, 21.56], [3.526, 8.35, 21.759], [5.31, 6.972, 19.977], [7.514, 5.798, 17.361], [2.52, 4.687, 19.14], [9.19, 4.682, 17.526], [0.026, 3.108, 21.753], [7.771, 0.986, 16.423], [5.269, 9.725, 20.052], [7.028, 8.351, 21.757], [8.774, 5.866, 23.518], [10.443, 8.055, 19.287], [2.297, 1.717, 13.07], [0.108, 8.227, 17.378], [5.277, 3.424, 23.57], [3.523, 5.823, 21.564], [0.625, 4.273, 19.8], [1.774, 2.272, 19.949], [7.024, 5.825, 21.562], [3.526, 3.101, 21.757], [5.275, 5.866, 23.52], [3.525, 4.573, 23.148], [8.778, 3.425, 23.574], [1.774, 1.99, 22.042], [10.424, 5.342, 16.166], [5.277, 8.676, 23.571], [7.027, 4.572, 23.146], [1.776, 5.867, 23.527], [7.642, 7.68, 14.545], [10.122, 9.283, 15.87], [0.529, 3.755, 14.324], [6.031, 1.562, 15.716], [4.67, 8.095, 16.769], [2.013, 2.048, 15.968], [4.018, 1.633, 16.169], [9.907, 5.497, 14.221], [2.187, 6.81, 12.92], [9.728, 7.592, 14.749], [3.799, 10.04, 16.039], [9.208, 9.759, 19.416], [4.986, 7.94, 11.702], [6.018, 4.423, 15.515], [2.254, 4.617, 16.116], [9.334, 1.228, 14.285], [8.062, 9.525, 15.601], [4.045, 7.465, 13.348], [4.146, 6.237, 17.346], [0.095, 8.102, 11.743], [1.739, 7.251, 19.992], [3.48, 9.438, 13.482]]}, "run_times": ["melt and quench of 2 cells with the learned potential PET-MAD, 64 runs (166 atoms): 2,000 to 5,212 s each on 4 vCPUs (AMD EPYC, Intel Xeon).", "r²SCAN relaxation, 128 runs (166 atoms): 101 to 847 s each on 16 vCPUs (AMD EPYC, Intel Xeon).", "HSE06 single point, 4 runs (166 atoms): 490 to 643 s each on 16 vCPUs (AMD EPYC)."]}